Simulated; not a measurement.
{"formula": "SrBi2ZrO6", "space_group": "R3", "property": "spontaneous polarisation and its reversal", "method": {"name": "r²SCAN, by the Berry phase along a path from a relaxed non-polar structure, at 0 K", "program": "The DFT code, with our own scripts for that structure, the path, the branch and the barrier", "known_error": "In our tests on 22 ferroelectric phases, the polarisation at 0 K was typically 28% from the one measured at finite temperature and usually too high, by half or more in all five with barriers under 5 meV per atom. At worst it was 6.6 times the measured one in SrBi₂Ta₂O₉ and 3.5 times in Sn₂P₂S₆, or 1.9 and 2.3 times other published values, which we took up only after seeing those misses. No measurement tests the barrier or the field."}, "notes": ["The polarisation is the change from the reference, a non-polar structure halfway to the reversed crystal, on the one branch that the Berry phase follows over 7 points of a path from there to the crystal, which are interpolated and not relaxed. It is the charge that this route carries, and one that moves other atoms, or turns whole molecules, can give another size or the opposite sign.", "The reference was relaxed with its symmetry held, and is given with its own axes, origin and order of sites.", "The shifts of the crystal's sites run from the reference to the crystal, and are measured from the mean of the O atoms.", "The ideal field comes from the path's steepest slope of the energy against the polarisation, with the whole crystal turning over at once. Real crystals switch at far lower fields, by moving the walls between domains, if they don't break down first.", "Of four far references that were found, DFT was given only the two that a learned potential, PET-OMat, chose after relaxing each itself. No value here is the potential's.", "References were sought only in the crystal's primitive cell. An antipolar order that needs a larger cell wasn't tried, and could lie far lower, even below the crystal.", "Where a cation has a lone pair, as Pb, Bi and Sn can, r²SCAN can greatly overstate the polar distortion, as it did in PbTiO₃ and Sn₂P₂S₆.", "The values leave out spin–orbit coupling.", "The remaining notes are on the crystal's structure and ground state.", "With spin–orbit coupling a gap in r²SCAN is usually too narrow, so it needn't be nearer the real one than the gap without."], "caution": "Some of these results are doubtful; see the notes after them.", "values": {"spontaneous_polarisation_μC_per_cm2": 108, "switching_barrier_upper_bound_meV_per_atom": 189, "polar_well_depth_upper_bound_meV_per_atom": 17.6, "ideal_switching_field_upper_bound_MV_per_cm": 67.4, "its_components_along_the_axes_μC_per_cm2": {"c": 108}, "quanta_between_branches_μC_per_cm2": {"c": 152}, "shifts_along_the_polarisation_Å": {"Bi1": 0.37, "Bi2": 1.6, "Sr": 0.55, "Zr": 0.37, "O1": 0.23, "O2": -0.23}, "reference_band_gap_eV": 3.1, "reference_energy_above_the_crystal_meV_per_atom": 17.6, "reference_structure": {"space_group": "R-3", "cell": {"a": 6.239, "c": 14.565}, "sites": [["Sr", "3a", 0, 0, 0], ["Bi", "6c", 0, 0, 0.2915], ["Zr", "3b", 0, 0, 0.5], ["O", "18f", 0.0214, 0.2656, 0.5956]]}}, "structure": {"cell": {"a": 6.033, "c": 15.103}, "sites": [["Bi", "3a", 0, 0, 0], ["Bi", "3a", 0, 0, 0.4985], ["Sr", "3a", 0, 0, 0.7202], ["Zr", "3a", 0, 0, 0.2084], ["O", "9b", 0.0729, 0.4113, 0.7704], ["O", "9b", 0.0745, 0.7333, 0.264]], "relaxed_in": "r²SCAN", "starting_structure": "a guess, made by putting other elements into a known structure and scaling its cell"}, "ground_state": {"method": "r²SCAN", "program": "dft", "energy_above_hull_meV_per_atom": 92, "magnetic_order": "none"}, "notes_on_the_results": {"notes": ["The path has a hump, 44% of the way from the crystal to the reference. It may be far smaller or absent on a better path, and another route could be easier. Without the hump, the barrier would be the reference's own height.", "The path has a gap at every point that was calculated.", "Another reference, in space group R32, lies 269 meV per atom above the crystal. Its unrelaxed path's barrier is 269 meV per atom. By that route the polarisation would be 44.2 μC/cm² along −c, since other atoms end in other places, and so more or less charge is carried across the crystal.", "The search went on to far references, which take a large shear, or a shift of over 1.2 Å for some atom or 0.56 Å as a root mean square. Their paths' values are printed only for comparison, since a real crystal may well not switch by so long a route.", "A far one, in space group C2/m, lies 274 meV per atom above the crystal. Its unrelaxed path's barrier is 350 meV per atom, and it carries 44.2 μC/cm².", "A far one, in space group R-3m, lies 156 meV per atom above the crystal. Its unrelaxed path's barrier is 477 meV per atom, and it carries 108 μC/cm².", "The remaining notes are on the crystal's structure and ground state.", "The crystal's relaxation moved far from the starting structure.", "Without spin–orbit coupling, a wide gap in r²SCAN of an oxide of Bi is typically within about 10% of the measured edge of absorption."]}, "run_times": {"this_property": ["r²SCAN relaxation, 6 runs (10 atoms): from 8 s (5×5×5 k-mesh, 2 steps) to 23 s (4×4×4 k-mesh, 13 steps) on 4 vCPUs (AMD EPYC), summing to 82 s.", "r²SCAN relaxation, 2 runs (10 atoms): 7 s (6×6×6 k-mesh, 2 steps) and 18 s (4×4×4 k-mesh, 17 steps) on 16 vCPUs (AMD EPYC).", "r²SCAN single point, 3 runs (10 atoms): from 9 s (6×6×6 k-mesh) to 18 s (245 k-points) on 4 vCPUs (AMD EPYC), summing to 38 s.", "r²SCAN single point with band energies, 9 runs (10 atoms): from 9 s (4×4×4 k-mesh, bands at 14 k-points) to 24 s (5×5×5 k-mesh, bands at 101 k-points) on 4 vCPUs (AMD EPYC), summing to 2.1 min.", "r²SCAN single point with Berry-phase polarisation, 24 runs (10 atoms): from 7 s (4×4×4 k-mesh) to 30 s (8×8×8 k-mesh) on 4 vCPUs (AMD EPYC), summing to 5.2 min.", "r²SCAN single point with Berry-phase polarisation, 8 runs (10 atoms, 6×6×6 k-mesh): 11 to 15 s each on 16 vCPUs (AMD EPYC), summing to 1.7 min.", "The learned potential PET-OMat, screening of polarisation-switching paths (10 atoms, 4 paths): 23 s on 4 vCPUs (AMD EPYC).", "Together these used 72 vCPU-minutes."]}}